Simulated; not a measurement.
{"material": "amorphous SiO₂/largely crystalline HfO₂ with an oxide layer of 50% Dy and 50% Lu", "family": "dipole layers between amorphous silica and largely crystalline hafnia", "design": {"dopant": "Lu", "codopant": "Dy", "share": 50}, "added_cations_1e14_per_cm2": {"Dy": 3.63, "Lu": 3.63}, "method": "Learned potentials made this structure. NEP89 quenched the two films, and PET-MAD relaxed them, and then, with every mass set to 25 u, melted the middle of the stack at 5000 K, held it at 3200 K for 4.5 ps, cooled it to 1400 K in 9 ps and then to 100 K, and relaxed it. r²SCAN in our DFT code at 500 eV (PAW, Γ point, dipole correction) then relaxed it for up to 12 steps, towards 0.12 eV/Å. Atoms tagged 0 stayed where the potentials put them, and those tagged 2 moved as one body. The undoped stacks' and crystalline oxides' values were calculated beforehand in our DFT code, with the same PAW files. A threshold shift is the vacuum step of a blank, which is the same stack with a layer of HfO₂, less this stack's. The learned potential is poor for open 4f shells, so it melted Y in place of Dy, and only the DFT relaxation tells the two apart. There Dy is trivalent, with its 4f electrons held in the core, so their levels are left out of the gap.", "check_against_measurements": {"summary": "This method missed its check against measured shifts twice. At first, against the stack with no layer, only three of La, Al, Y, Mg and Sc had the right sign, where four were asked. The blank was brought in after that, and Ti, Ta, Sr and three lanthanides were tried, the last with Y standing in for them in the melt. Differences between layers were then 0.32 V off (root mean square), where 0.25 was allowed and predicting no change gives 0.44. Against the blank, ten of the 11 shifts were too negative, and two of the three measured as positive weren't reproduced. The most negative shift was about twice the largest reported for it, and for the four new elements with negative measured shifts, differences were no better than predicting none. So the check supports a large change's direction, and not its size. Most measured doses are unknown, and two values are inferred from abstracts. The other elements, and the gap, thickness and energy, are unchecked.", "properties": {"threshold shift": {"bar": "missed, with differences between layers 0.32 V off, where 0.25 was allowed and predicting no change gives 0.44, and two of three measured positive shifts not reproduced", "least_change_taken_as_resolved": "0.75 V"}}}, "limits": "There is no silicon channel, gate metal or fixed charge, and the layer was put at the interface by hand. The potentials have no explicit long-range electrostatics. PET-MAD's energies favour large dipoles more than r²SCAN's do, so it probably exaggerates differences between layers. The slab's free faces can set its gap. The melt's height is fixed by an assumed volume for each oxide, which the added thickness mostly repeats.", "caution": "Some of these results are doubtful; see the notes after them.", "zero_of_the_shifts": "The blank only adds HfO₂ to HfO₂, which should shift nothing, yet its vacuum step lies 0.26 ± 0.05 V from that of the stack with no layer, for an unknown cause. So the zero of these shifts is unsure by about that much, and those from the blank were mostly more negative than the measured ones.", "cells": 128, "threshold_shift_V": {"mean": -0.386, "standard_error": 0.072}, "added_thickness_angstrom": {"mean": 2.453, "standard_error": 0.024}, "slab_gap_r2SCAN_plus_HSE06_opening_eV": {"mean": 4.971, "standard_error": 0.046}, "energy_per_cation_from_crystalline_oxide_eV": {"mean": 0.058, "standard_error": 0.03}, "single_cells_shifts_V": [0.05, -0.05, -0.89, -0.52, -0.45, -0.6, -0.56, -1.1, -0.08, -0.59, -1.08, 0.68, 0.1, -0.97, 0.3, -0.56, -0.74, -0.26, 0.57, -1.1, 0.02, -0.45, -1.42, -0.48, -0.57, 0.6, -0.32, -0.59, 0.1, -0.65, -1.02, -0.85, 0.17, 1.31, -0.53, -1.12, -0.91, -0.87, -0.81, 0.33, -0.14, 0.07, -0.03, -1.07, -0.87, 0.4, 0.56, 0.64, -0.91, -1.63, 0.57, -0.1, -0.81, -0.52, -0.24, -0.69, -1.94, -0.09, 0.35, -0.95, -1.01, -2.84, -1.22, -1.08, -1.72, -0.57, -1.6, -1.8, -0.45, -0.89, -0.43, 1.54, 0.59, -0.43, -0.2, -0.4, -1.58, -0.89, -1.43, -0.33, -1.11, 0.2, 0.0, 1.01, -0.23, -0.43, 0.65, 0.31, -1.88, -0.17, -1.33, 1.45, -0.03, 0.2, -0.24, 0.23, -1.56, -0.61, -1.08, 0.72, -0.93, -0.93, -0.2, -0.75, -0.21, -1.15, 0.31, -0.25, 0.85, -0.33, -1.62, -1.47, 0.48, 0.46, 0.1, 0.49, -1.8, -0.32, 0.0, 1.62, -0.2, 0.86, 0.9, -2.26, -0.63, 0.03, 0.83, 0.69], "report": "Means over 128 cells, each ± its standard error. Learned potentials melted, quenched and relaxed them, and r²SCAN relaxed their middles further.\nThreshold shift from the blank: −0.39 ± 0.07 V. Single cells scatter by 0.81 V, with quartiles of −0.92, −0.43 and +0.12 V.\nThat is a dipole of −0.14 ± 0.03 D for each added cation, counted positive where the hafnia's side is positive.\nFrom the stack with no layer, the shift would be −0.12 ± 0.08 V. The check against measurements didn't settle which zero is better.\nFormal ionic charges on the same atoms, with no electronic screening, would give −0.43 ± 0.31 V from the blank.\nIn 4 of the cells, HSE06 at fixed atoms moves the shift by −0.01 ± 0.02 V. That isn't included.\nMeasured with Dy alone, in other stacks: about −0.25 V from a 1 nm cap, of which an unknown share reached the interface (Van Elshocht et al., Journal of Vacuum Science and Technology B 27, 209, 2009).\nNo measured shift was compared for Lu.\nDy: effective coordination number 5.4, with Dy–O bonds of 2.27 Å. Of its oxygens, 48% also bind Si and 56% Hf. Its depths have a standard deviation of 1.9 Å.\nLu: effective coordination number 5.1, with Lu–O bonds of 2.20 Å. Of its oxygens, 52% also bind Si and 49% Hf. Its depths have a standard deviation of 2.0 Å.\nAgainst the stack with no layer, Si–O–Si bridges change by −3.5 ± 0.2 a cell, and oxygens on just one Si by +7.0 ± 0.3. Against the blank, whose HfO₂ itself opens about two bridges, they change by −1.4 ± 0.2 and +2.9 ± 0.4.\nThickness added to the stack with no layer: +2.45 ± 0.02 Å. The melt was held 2.62 Å taller, by an assumed 36.1 Å³ for each added cation with its oxygen, so this thickness mostly repeats an input.\nGap of the whole slab: 4.97 ± 0.05 eV, against 5.09 in the blank. It is r²SCAN's mean of 3.93 eV, plus the 1.05 eV that HSE06 adds in 4 of the cells.\nIn r²SCAN the highest filled state lies 93% on O, with 28% in the two unmelted outer layers. In r²SCAN the lowest empty state lies 48% on O, 41% on Hf, with 57% in the two unmelted outer layers. A state's shares are as our DFT code divides it among the atoms, and another division would give other shares.\nEnergy to take in a cation from Dy₂O₃ (space group 206, relaxed in r²SCAN in VASP) and Lu₂O₃ (space group 206, relaxed in r²SCAN in VASP): +0.06 ± 0.03 eV. It includes what the fast quench leaves in the glass.\nThe learned potential is poor for open 4f shells, so it melted Y in place of Dy, and only the DFT relaxation tells the two apart. There Dy is trivalent, with its 4f electrons held in the core, so their levels are left out of the gap.\nr²SCAN's root mean square force on the melted atoms was 0.19 eV/Å before it relaxed them. The largest force left in a cell has a median of 0.11 eV/Å, and is at most 1.32.", "notes_on_the_results": {"known_limit": "Where our DFT code holds a lanthanide's 4f shell in the core, it uses pslibrary's PAW files with an added f projector. That projector was set by agreement with VASP, so a repeat in VASP isn't wholly independent. "}, "run_times": ["melt and quench of 2 cells with the learned potential PET-MAD, 64 runs (164 atoms): 3,044 to 5,144 s each on 4 vCPUs (AMD EPYC).", "r²SCAN relaxation in our DFT code, 128 runs (164 atoms): 127 to 1,263 s each on 16 vCPUs (AMD EPYC, Intel Xeon).", "HSE06 single point in our DFT code, 4 runs (164 atoms): 567 to 900 s each on 16 vCPUs (AMD EPYC)."]}